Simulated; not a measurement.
{"formula": "Zn5Ga8Al", "space_group": "I-4", "property": "plasma frequency and Fermi velocity", "method": {"name": "r²SCAN", "program": "The DFT code and BoltzTraP2 26.3.1", "known_error": "In our tests on 28 metals, its plasma frequencies missed the measured ones by 13% in the median and were mostly too high, most of all in the magnets Fe and FeSn, at 1.7 and 2.6 times the measured."}, "notes": ["BoltzTraP2 interpolated the bands from 910 irreducible k-points. The sums over the Fermi surface are at 300 K, without spin–orbit coupling. The plasma frequency is Drude's, unscreened. All electrons are taken to have one mean free path λ, which isn't calculated. Correlations that make electrons heavier are left out."], "caution": "The crystal's structure or ground state is in some doubt; see the notes after the results.", "values": {"plasma_frequency_eV": 5.14, "rms_fermi_velocity_1e5_m_per_s": 8.02, "resistivity_times_mean_free_path_1e-16_ohm_m2": 16.1, "lowest_plasma_frequency_eV": 4.99, "highest_plasma_frequency_eV": 5.43, "resistivity_times_mean_free_path_along_best_axis_1e-16_ohm_m2": 15.0, "resistivity_times_mean_free_path_along_worst_axis_1e-16_ohm_m2": 16.8}, "structure": {"cell": {"a": 8.369, "c": 6.905}, "sites": [["Zn", "2a", 0, 0, 0], ["Zn", "8g", 0.1532, 0.1043, 0.6072], ["Ga", "8g", 0.0526, 0.3326, 0.906], ["Ga", "8g", 0.1653, 0.1836, 0.2396], ["Al", "2c", 0, 0.5, 0.25]], "relaxed_in": "r²SCAN", "starting_structure": "a calculated one from the Alexandria database"}, "ground_state": {"method": "r²SCAN", "program": "dft", "energy_above_hull_meV_per_atom": 89, "magnetic_order": "none"}, "notes_on_the_results": {"notes": ["The plasma frequency is 4.99 eV in the ab plane and 5.43 along c, with a root mean square of 5.14. On their own k-mesh, these sums have 0.27 states per eV and atom at the Fermi level.", "The resistivity times λ is 16.8 × 10⁻¹⁶ Ω m² in the ab plane and 15.0 along c, with a harmonic mean of 16.1.", "The remaining notes are on the crystal's structure and ground state.", "The crystal's relaxation moved far from the starting structure."]}, "run_times": {"this_property": ["r²SCAN single point with band energies, 7 runs (14 atoms, 192 k-points): from 7 s (bands at 52 k-points) to 2.2 min (bands at 910 k-points) on 16 vCPUs, summing to 5.2 min.", "BoltzTraP2, band interpolation and Boltzmann transport, 4 runs (14 atoms): from 11 s (6 bands, 376 irreducible k-points) to 13 s (6 bands, 910 irreducible k-points) on 4 vCPUs (Intel Xeon), summing to 50 s.", "Together these used 86 vCPU-minutes."]}}